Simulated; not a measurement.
{"formula": "Cu3CrO6", "space_group": "R-3", "property": "a calculation that gave no result", "of": {"calculation": "the phonons' Boltzmann equation", "settings": {"functional": "r2SCAN", "temperature": 300, "grain": 100}}, "method": {"name": "the phonons' Boltzmann equation, for the crystal as relaxed in r²SCAN", "program": "dft"}, "notes": ["The remaining notes are on the crystal's structure and ground state.", "Without a U, r²SCAN can turn an insulating oxide or halide with moments into a metal.", "r²SCAN can give a metal moments that are too large, or that the real one lacks, and can choose the wrong order."], "caution": "The crystal's structure or ground state is in some doubt; see the notes after the results.", "structure": {"cell": {"a": 8.571, "c": 9.042}, "sites": [["Cu", "18f", 0.0319, 0.2865, 0.1981], ["Cr", "3a", 0, 0, 0], ["Cr", "3b", 0, 0, 0.5], ["O", "18f", 0.0126, 0.8211, 0.6115], ["O", "18f", 0.0187, 0.8331, 0.125]], "relaxed_in": "r²SCAN", "starting_structure": "a calculated one from the Alexandria database"}, "ground_state": {"method": "r²SCAN", "program": "dft", "energy_above_hull_meV_per_atom": 191, "magnetic_order": "antiferromagnetic", "kind_of_order_is_decided_in_this_method": false}, "notes_on_the_results": {"notes": ["The conductivity isn't settled, since in 1 of the first 2 pairs of displaced supercells the electrons settled with other magnetic moments than the crystal's at rest. The supercells have other k-points and another smearing than the ground state, which can change a metal's moments too.", "The remaining notes are on the crystal's structure and ground state.", "The magnetic order is undecided, since the lowest states are too close to rank with confidence.", "In its magnetic order, a distortion shifts atoms by up to 0.04 Å, which is averaged out in the structure that is given."]}, "run_times": {"this_calculation": ["Drawing of randomly displaced supercells: 3 s on 4 vCPUs (Intel Xeon).", "r²SCAN single point, 4 runs (spin-polarised): from 8.5 min (120 atoms, 18 k-points) to 63 min (200 atoms, 12 k-points) on 16 vCPUs (Intel Xeon), summing to 1.8 h.", "Together these used 28 vCPU-hours."]}}